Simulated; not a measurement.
{"formula": "NbW6Mo", "space_group": "P4/mmm", "property": "phonon-limited electrical resistivity", "method": {"name": "Harmonic phonons and their coupling to the electrons by linear response in r²SCAN, without spin–orbit coupling, and then the Boltzmann equation, whose result our own script scales to the converged plasma energy", "program": "dft", "known_error": "In our tests it gave 0.35 to 1.6 times the measured resistivities of 37 compounds, and typically 0.85 times."}, "notes": ["Its metals are perfectly ordered here, and a real alloy of them may not be. The resistivity is the ordered model's. Scattering by disorder is left out, and can far outweigh the phonons', so the disordered alloy's may be many times higher.", "The mesh of phonons stands for a supercell 11 Å wide. The electrons' smearing of 0.4 eV, with which the phonons were calculated, can hide a weak charge-density wave. For the sums over the Fermi surface, the phonons and their coupling were interpolated onto a much denser mesh.", "The resistivity that is given without an axis is the inverse of the conductivity's mean over directions, the mean free path is a mean too, and the plasma energy a root mean square.", "Spin–orbit coupling is left out, which may matter with W.", "In our tests on 20 superconductors, λ in r²SCAN was typically 1.5 times the value inferred from experiment."], "caution": "Some of these results are doubtful; see the notes after them.", "values": {"resistivity_300K_microohm_cm": 5.9, "resistivity_by_axis_300K_microohm_cm": {"a": 5.8, "c": 6.0}, "resistivity_rise_300K_percent_per_K": 0.37, "resistivity_77K_microohm_cm": 0.72, "resistivity_of_8nm_wire_along_best_of_three_axes_300K_microohm_cm": 20, "current_weighted_mean_free_path_300K_nm": 21, "drude_lifetime_300K_fs": 20, "electronic_thermal_conductivity_by_wiedemann_franz_300K_W_per_m_K": 120, "plasma_energy_eV": 6.4, "plasma_energy_by_axis_eV": {"a": 6.5, "c": 6.4}, "root_mean_square_fermi_speed_1e6_m_per_s": 0.85, "states_of_both_spins_at_fermi_level_per_eV_per_atom": 0.35, "electron_phonon_coupling_lambda": 0.21, "transport_electron_phonon_coupling": 0.23, "phonon_energy_below_which_half_of_the_transport_coupling_lies_meV": 21, "phonon_energy_below_which_half_of_the_resistivity_at_77K_lies_meV": 20}, "structure": {"cell": {"a": 4.495, "c": 6.371}, "sites": [["Nb", "1a", 0, 0, 0], ["W", "1b", 0, 0, 0.5], ["W", "1c", 0.5, 0.5, 0], ["W", "4i", 0, 0.5, 0.2525], ["Mo", "1d", 0.5, 0.5, 0.5]], "relaxed_in": "r²SCAN", "starting_structure": "a calculated one from the Open Quantum Materials Database"}, "ground_state": {"method": "r²SCAN", "program": "dft", "energy_above_hull_meV_per_atom": 9, "magnetic_order": "none"}, "notes_on_the_results": {"notes": ["In μΩ cm, the resistivity is 1207 times the transport coupling, λ_tr, over the square of the plasma energy in eV, times 0.94 for how fully 300 K excites the phonons, and times 0.95 for the rest: the current favours the states that scatter least, and the bands change within kT of the Fermi level. The rise with temperature and the value at 77 K are by Ziman's formula, which at 77 K lay 10 to 80% above the full Boltzmann equation in our tests.", "The wire is a square one along a, the best of three directions at right angles, whose walls scatter every electron diffusely. Wires in other directions may differ: in our two tests on cubic metals, they gave up to 7% more in NiAl, and about twice as much in ReO₃.", "The mean free path isn't scaled to the converged plasma energy, and its convergence with the mesh for the Fermi surface wasn't checked. With an eighth of the points on the mesh for the Fermi surface, the resistivity comes out within 1%, and the wire's differs by under 1%. The full mesh's density of states is within 3% of the converged one. The phonons' own mesh wasn't refined. At q = (0, 0, 0.5), q = (0.5, 0, 0.5) and q = (0.5, 0.5, 0.5) in the reciprocal axes of the cell that is given, where a distortion would double the primitive cell, the phonons are merely interpolated, so an instability there could be missed."]}, "run_times": {"this_property": ["r²SCAN single point, 2 runs (8 atoms): 7 s (64 k-points) and 13 s (640 k-points) on 4 vCPUs (Intel Xeon).", "r²SCAN relaxation (8 atoms, 294 k-points, 3 steps): 14 s on 4 vCPUs (Intel Xeon).", "r²SCAN DFPT electron–phonon coupling with its ground state, Boltzmann resistivity and Eliashberg equations (8 atoms, 216 k-points, 8-point q-mesh, 4,096-point fine k- and q-mesh): 16 min on 60 vCPUs (Intel Xeon).", "Together these used 16 vCPU-hours."]}}